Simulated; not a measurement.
{"formula": "ScZr2In", "space_group": "Cmcm", "property": "orbital make-up of the electronic states", "method": {"name": "r²SCAN, with Löwdin's projections of the states", "program": "our DFT code", "known_error": "In our tests on 61 crystals, our DFT code and VASP agreed within 0.05 eV on a centre and 1 point on a share nine times in ten, but another choice of orbitals often changes a share by 10 to 60% of itself, and typically moves a centre by 0.1 eV, or by 0.3 for an early metal's d and 0.7 for a metal's p."}, "notes": ["Our DFT code projects the states on free atoms' orbitals, made orthogonal by Löwdin's method, and our own script averages over energy, so counts and shares are approximate.", "A shell's centre is the mean energy of the middle 80% of its filled states, over all its element's atoms, and its marks are the means around their 10% and 90% points. Its count includes its share of the bonds, so a formally empty shell has one too.", "Energies are from the Fermi level, and states are counted down to −17 eV. A shell may have gaps between its marks, so its centre is a mean and needn't be a level. Weight in a distant band can pull a mark far out, and the centre too.", "Densities of states are of both spins, and are converged to about 5%, except beside narrow peaks and in dips. Those at the Fermi level are averaged over about 0.1 eV, so beside a steep edge they take in its tail.", "The rest of the states lies in shells that aren't named, such as most elements' outer s, or in no orbital, as between the atoms. Most metals' empty p shells aren't projected on, so their neighbours' counts and shares take in part of that weight.", "The d shell of Sc is wide enough to take in part of the neighbours' states, so its weight in the filled states and at the Fermi level can be too high.", "These states are calculated without spin–orbit coupling, which would split In 5p."], "caution": "The crystal's structure or ground state is in some doubt; see the notes after the results.", "structure": {"cell": {"a": 6.289, "b": 11.078, "c": 5.19}, "sites": [["Sc", "4c", 0, 0.1739, 0.25], ["Zr", "8g", 0.2506, 0.4158, 0.25], ["In", "4c", 0, 0.6653, 0.25]], "relaxed_in": "r²SCAN", "starting_structure": "a calculated one from the Open Quantum Materials Database"}, "values": {"filled_shells": {"Sc 3d": {"electrons_per_atom": 1.8, "centre_eV": -1.24, "lower_mark_eV": -3.5, "upper_mark_eV": -0.2}, "Zr 4d": {"electrons_per_atom": 3.1, "centre_eV": -1.29, "lower_mark_eV": -3.4, "upper_mark_eV": -0.3}, "In 5s": {"electrons_per_atom": 1.2, "centre_eV": -6.08, "lower_mark_eV": -7.0, "upper_mark_eV": -4.0}, "In 5p": {"electrons_per_atom": 2.6, "centre_eV": -2.16, "lower_mark_eV": -3.8, "upper_mark_eV": -0.8}}, "states_at_the_fermi_level_per_eV_per_atom": 0.76, "mean_states_per_eV_per_atom_in_ranges_from_the_fermi_level": {"−1.5 to 0 eV": 1.0, "−0.3 to 0 eV": 0.86, "0 to 0.3 eV": 0.93, "0 to 1.5 eV": 1.01}, "shares_at_the_fermi_level_percent": {"Zr 4d": 63, "Sc 3d": 24, "In 5p": 6, "the rest": 6}, "states_at_the_fermi_level_per_eV_per_atom_of_its_element": {"Sc 3d": 0.71, "Zr 4d": 0.96, "In 5s": 0.009, "In 5p": 0.19}}, "ground_state": {"method": "r²SCAN", "program": "our DFT code", "energy_above_hull_meV_per_atom": 60, "magnetic_order": "antiferromagnetic"}, "notes_on_the_results": {"notes": ["Within 1.5 eV of the Fermi level the density of states, per eV and atom and averaged over about 0.1 eV, is highest (1.49) at +1.00 eV. It stays above half of that from −0.83 to +1.33 eV. Within 1.5 eV of the Fermi level it is lowest (0.56) at the upper end of that range.", "The remaining notes are on the crystal's structure and ground state.", "Another structure of this formula, one from Alexandria in space group I4/mmm, lies 26 meV per atom below the crystal.", "DFT often gives a metal weak moments that the real one lacks, so this one's may not be real."]}, "run_times": {"this_property": ["Our DFT code, r²SCAN single point with density of states (16 atoms, 168 k-points, 858-point k-mesh for the density of states, spin-polarised): 82 s on 16 vCPUs (AMD EPYC)."]}}